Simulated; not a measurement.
{"formula": "Zr6WTe2", "space_group": "P-62m", "property": "relaxed structure and formation energy", "method": {"name": "r²SCAN", "program": "dft", "known_error": "On compounds other than oxides and halides in our tests, it missed measured formation enthalpies by 0.06 eV per atom and volumes by 1.6% on average. Its competing phases and elements may have used any of our builds. Put on one zero, their energies agreed within 0.13 meV per atom in nine of ten, but about one magnetic run in fifty ended in another state."}, "notes": ["A learned potential took the relaxation's first steps, and DFT finished it. No distortion of lower symmetry was looked for, except any that an order of spins or orbitals brings, so the crystal may be unstable against one.", "The values with spin–orbit coupling rest on a further run, with no atom moved and the spins started along c. All the others leave it out.", "The hull is built from a list of measured and predicted phases of these elements, in the same method. Most of those were relaxed by a learned potential and then loosely by DFT, which in a few left the potential's cell as it was.", "In our tests the cohesive energies of 22 transition metals missed by 0.4 eV per atom on average, and a compound carries its elements' errors in proportion.", "The states at the Fermi level are averaged over about 0.1 eV.", "A label such as Zr1 counts that element's sites, in the structure's order.", "The formation energy is relative to ω-Zr (lower in r²SCAN than its usual form), bcc W and trigonal Te.", "Our list of phases has no other structure of this formula, so none was compared."], "caution": "Some of these results are doubtful; see the notes after them.", "values": {"formation_energy_eV_per_atom": -0.448, "energy_above_hull_meV_per_atom": 83, "cohesive_energy_eV_per_atom": 5.63, "band_gap_eV": 0.0, "states_at_fermi_level_per_eV_per_atom": 0.72, "unenhanced_sommerfeld_coefficient_mJ_per_K2_per_mol_of_atoms": 1.69, "density_g_per_cm3": 8.24, "volume_Å3_per_atom": 22.1, "magnetic_order": "ferromagnetic", "kind_of_order_is_decided_in_this_method": false, "net_moment_μB_per_formula_unit": 1.25, "formation_energy_with_spin_orbit_eV_per_atom": -0.439, "band_gap_with_spin_orbit_eV": 0.0, "states_at_fermi_level_with_spin_orbit_per_eV_per_atom": 0.76, "dimensions_of_bonding": 3, "is_polar": false, "nearest_neighbours_Å": {"Zr–W": 2.71, "Zr–Te": 3.01}, "neighbours": {"Zr1": "4 Te at 3.03 Å, 1 W at 3.18 Å and 8 Zr (2 at 3.29, 4 at 3.34 and 2 at 3.68 Å)", "Zr2": "2 W at 2.71 Å (86° apart), 2 Te at 3.01 Å and 10 Zr at 3.29 to 3.68 Å", "W": "9 Zr (6 at 2.71 and 3 at 3.18 Å)", "Te": "9 Zr (3 at 3.01 and 6 at 3.03 Å)"}, "shortest_distances_of_other_pairs_Å": {"W–W": 3.68}, "lowest_mixture_of_other_formulas": [{"formula": "Zr3Te", "space_group": "I-4", "share_of_atoms": 0.762, "formation_energy_eV_per_atom": -0.577, "structure_is_from": "the Materials Project"}, {"formula": "ZrW2", "space_group": "Fd-3m", "share_of_atoms": 0.167, "formation_energy_eV_per_atom": -0.135, "structure_is_from": "the Materials Project"}, {"formula": "Zr5Te4", "space_group": "I4/m", "share_of_atoms": 0.071, "formation_energy_eV_per_atom": -0.961, "structure_is_from": "the Materials Project"}], "energy_above_that_mixture_meV_per_atom": 83}, "structure": {"cell": {"a": 7.898, "c": 3.682}, "sites": [["Zr", "3f", 0.4026, 0, 0], ["Zr", "3g", 0.748, 0, 0.5], ["W", "1a", 0, 0, 0], ["Te", "2d", "1/3", "2/3", 0.5]], "relaxed_in": "r²SCAN", "before_relaxation": {"source": "a calculated one from the Open Quantum Materials Database", "space_group": "P-62m", "cell": {"a": 7.917, "c": 3.667}, "sites": [["Zr", "3f", 0.4023, 0, 0], ["Zr", "3g", 0.7464, 0, 0.5], ["W", "1a", 0, 0, 0], ["Te", "2d", "1/3", "2/3", 0.5]]}}, "notes_on_the_results": {"notes": ["Through its 4 Te, Zr1 shares edges with 8 Zr, and corners with 16 Zr (Zr–Te–Zr 67 to 143°). Through its 2 Te, Zr2 shares edges with 2 Zr, and corners with 12 Zr (Zr–Te–Zr 67 to 143°). That count leaves out W.", "The magnetic order is undecided, since the lowest states are too close to rank with confidence. DFT often gives a metal weak moments that the real one lacks, so this one's may not be real."]}, "run_times": {"relaxation_and_ground_state": ["The learned potential PET-MAD, first guess at the structure, which DFT may not use (9 atoms): 12 s on 4 vCPUs (Intel Xeon).", "r²SCAN single point, 6 runs (9 atoms): from 18 s (275 k-points, light settings) to 71 s (432 k-points, spin-polarised, light settings) on 4 vCPUs (Intel Xeon), summing to 4.4 min.", "r²SCAN single point, 7 runs (spin-polarised): from 12 s (9 atoms, 686 k-points) to 2.4 min (36 atoms, 75 k-points, light settings) on 16 vCPUs, summing to 8.5 min.", "r²SCAN relaxation, 2 runs (spin-polarised): 24 s (9 atoms, 250 k-points, 5 steps) and 49 s (18 atoms, 96 k-points, 3 steps) on 16 vCPUs (Intel Xeon).", "r²SCAN single point with band energies (9 atoms, 672 k-points, bands at 132 k-points, spin-polarised): 72 s on 16 vCPUs (Intel Xeon).", "r²SCAN single point with density of states (9 atoms, 128 k-points, 1,024-point k-mesh for the density of states, spin-polarised): 28 s on 16 vCPUs (Intel Xeon).", "r²SCAN+SOC single point with density of states (9 atoms, 128 k-points, 1,024-point k-mesh for the density of states): 69 s on 16 vCPUs (Intel Xeon).", "Together these used 3.7 vCPU-hours."]}}